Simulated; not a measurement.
{"formula": "CsLaP4O12", "space_group": "P2_1", "property": "the gap and the moments in a hybrid functional", "method": {"name": "a hybrid functional, starting from the crystal as relaxed in r²SCAN", "program": "dft", "settings": {"hybrid": "r2SCAN0"}, "run_in": "r²SCAN0", "as_run": ["The DFT code calculated the crystal as relaxed in r²SCAN, with no atom moved, in r²SCAN0, which has 25% exact exchange at every range, with the rest of exchange and correlation from r²SCAN."], "in_general": "Bands and any moments are made self-consistent in the hybrid from the ground state's magnetic order, with atoms held and without spin–orbit coupling. The less a crystal screens, the more exact exchange it needs. In our tests against 125 nonmagnetic solids' measured gaps, HSE06 was mostly nearer where PBE0 gave under 5 eV, which averaged 0.5 too wide. PBE0 was nearer above. Beyond 6.5 eV both fell short. The DFT code gives the levels and the moments, and our own scripts find the band edges among them."}, "notes": ["The DFT code calculated the crystal as relaxed in r²SCAN, with no atom moved, in r²SCAN0, which has 25% exact exchange at every range, with the rest of exchange and correlation from r²SCAN."], "values": {"band_gap_by_r²SCAN0_in_eV": 8.28}, "structure": {"cell": {"a": 7.262, "b": 9.34, "c": 8.883, "beta": 99.41}, "sites": [["Cs", "2a", 0.173, 0.0025, 0.1777], ["La", "2a", 0.2968, 0.837, 0.6973], ["P", "2a", 0.1479, 0.4621, 0.5441], ["P", "2a", 0.1956, 0.41, 0.2278], ["P", "2a", 0.4158, 0.6111, 0.072], ["P", "2a", 0.4392, 0.2299, 0.6267], ["O", "2a", 0.0038, 0.8674, 0.8161], ["O", "2a", 0.0355, 0.8883, 0.4897], ["O", "2a", 0.1591, 0.5979, 0.6316], ["O", "2a", 0.2281, 0.4917, 0.3893], ["O", "2a", 0.2291, 0.5382, 0.1157], ["O", "2a", 0.2926, 0.3546, 0.6406], ["O", "2a", 0.3445, 0.2999, 0.2312], ["O", "2a", 0.3458, 0.0893, 0.5931], ["O", "2a", 0.3557, 0.6826, 0.924], ["O", "2a", 0.424, 0.783, 0.4676], ["O", "2a", 0.427, 0.0068, 0.9102], ["O", "2a", 0.4559, 0.7346, 0.1984]], "relaxed_in": "r²SCAN", "starting_structure": "a measured one from the Crystallography Open Database"}, "notes_on_the_results": {"notes": ["Band gap (r²SCAN0): 8.28 eV, direct, at Γ. The valence bands are as high at a point near k = (0.2, 0.25, 0.3), to within 0.01 eV. r²SCAN's own gap is 6.07 eV, and direct, at a point near k = (0.16, 0.22, 0.4). Here k is in the reciprocal axes of the conventional cell."]}, "run_times": {"this_calculation": ["r²SCAN0 single point with band energies (36 atoms, 12 k-points, bands at 9 k-points): 73 s on 16 vCPUs (AMD EPYC)."]}}